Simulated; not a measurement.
{"formula": "Ca2MnAl2Si3O13", "space_group": "P2_1/m", "property": "band gap", "method": {"name": "HSE06, without phonons or spin–orbit coupling", "program": "dft", "known_error": "In our tests on 44 magnetic insulators of 3d metals, HSE06 missed the measured gap, mostly an edge of absorption, by 0.7 eV on average, and was usually too wide."}, "notes": ["The least direct gap is taken within one spin.", "HSE06's band edges were sought on its k-mesh, at points where the ground state's bands lie at or near their edges, and where its own levels pointed to a narrower gap. So a place that symmetry doesn't fix is usually taken from those bands, and is only rough.", "HSE06 can hold up moments and open a false gap in a compound that is really a metal, as many with one d electron or a mixed valence are.", "Coordinates of k are in the reciprocal axes of the conventional cell.", "The remaining notes are on the crystal's structure and ground state.", "r²SCAN+U can choose the wrong magnetic order, or give one to a crystal that really has none."], "caution": "The crystal's structure or ground state is in some doubt; see the notes after the results.", "structure": {"cell": {"a": 8.878, "b": 5.729, "c": 10.078, "beta": 111.6}, "sites": [["Ca", "2e", 0.2203, 0.25, 0.5882], ["Ca", "2e", 0.5842, 0.25, 0.8381], ["Mn", "2a", 0, 0, 0], ["Al", "2d", 0.5, 0, 0.5], ["Al", "2e", 0.977, 0.25, 0.2807], ["Si", "2e", 0.3027, 0.25, 0.981], ["Si", "2e", 0.6014, 0.25, 0.2652], ["Si", "2e", 0.8668, 0.25, 0.675], ["O", "2e", 0.028, 0.25, 0.1269], ["O", "2e", 0.3114, 0.25, 0.8282], ["O", "2e", 0.3698, 0.25, 0.4458], ["O", "2e", 0.4936, 0.25, 0.0919], ["O", "2e", 0.6722, 0.25, 0.6167], ["O", "2e", 0.7885, 0.25, 0.2863], ["O", "2e", 0.9428, 0.25, 0.8587], ["O", "4f", 0.0591, 0.5158, 0.3697], ["O", "4f", 0.2182, 0.0187, 1.0203], ["O", "4f", 0.44, 0.5185, 0.6645]], "relaxed_in": "r²SCAN+U (U = 1.7 eV on Mn)", "starting_structure": "a calculated one from the Materials Project"}, "values": {"band_gap_eV": 1.47, "gap_type": "indirect, but nearly direct", "valence_top_at": "near k = (0.5, 0.44, −0.03)", "conduction_bottom_at": "near k = (0, 0.17, 0.5)", "least_direct_gap_eV": 1.5, "least_direct_gap_at": "near k = (0.22, 0.33, −0.56)", "sizes_of_the_largest_moments_within_atomic_spheres_μB": {"Mn": 2.6}}, "ground_state": {"method": "r²SCAN+U", "program": "dft", "energy_above_hull_meV_per_atom": 67, "band_gap_eV": 0.3, "magnetic_order": "ferromagnetic", "kind_of_order_is_decided_in_this_method": false}, "notes_on_the_results": {"notes": ["Both edges belong to the majority spin.", "The remaining notes are on the crystal's structure and ground state.", "The crystal's relaxation moved far from the starting structure.", "The magnetic order is undecided, since the lowest states are too close to rank with confidence."]}, "run_times": {"this_property": ["HSE06 single point with band energies (42 atoms, 18 k-points, bands at 10 k-points, spin-polarised): 4.7 min on 16 vCPUs (Intel Xeon)."]}}